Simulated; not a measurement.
{"material": "Ag(111) on NaF(001) (rock salt structure)", "family": "metal films on oxides and halides", "design": {"metal": "Ag(111)", "substrate": "NaF(001)"}, "interface": "Ag(111) on NaF(001) (rock salt structure)", "metal_structure": "fcc", "model": "A clean film on a clean face, at 0 K. It is strained to a common cell with at least six of its atoms to a layer, and never to a smaller one or a multiple of that, even where the two lattices match, so it usually meets the face at many different sites. The work of adhesion is the work to part them, or twice the metal's surface energy if that is less. The contact angle follows from it by the Young–Dupré equation.", "method": "r²SCAN+rVV10 with PAW, in the DFT code. The learned potential PET-MAD searched for the face's reconstruction and the film's placing, and DFT relaxed the lowest that it found, with the ceramic's lower half held and the film's outer layers rigid. There is no dipole correction. Each material's crystal, the ceramic's surface energy and the metal's were calculated once beforehand, and aren't among this design's timed runs. The crystals are from the DFT code, and a surface energy whose method isn't given above is from the DFT code.", "check_against_measurements": {"summary": "The work of adhesion was compared with published wetting, mostly read at second hand (Harding 1970, Ogino 1973, Li 1992, Gladkikh 2015, and others). Nearly all is of liquid drops, whose works were divided by 0.78, the median ratio of the liquids' measured tensions to the calculated surface energies. On 46 pairs, changes were 0.73 J/m² off, against 0.84 for predicting none, but changes of substrate alone were no better than predicting none, and Fe, Co and Ni on silica came out about 1 J/m² too low. So the least change is supported only for a change of metal. A single contact angle, fitted to all pairs, does better, at 0.60. Pairs that reacted in the laboratory were left out, though some are allowed here, such as Ti on MgO. The angle was not scored, and the height and the barrier are unchecked. Three pairs that were found later, on Y₂O₃ and BaTiO₃, were missed by 0.4 to 0.6 J/m², and leave those figures nearly as they are. Only 16 of the listed crystals were compared, so the rest are unchecked, as are films of Sb, Bi and compounds.", "properties": {"work of adhesion": {"bar": "missed, with an error in a change of 0.73 J/m² where at most 0.45 was allowed, and 73% of signs right where 80% were needed", "least_change_taken_as_resolved": "0.8 J/m²"}}, "failed": {"a work of adhesion's change between two substrates": "an error in a change of 0.68 J/m², against a bar of 0.45 and 0.60 for predicting no change"}}, "work_of_adhesion_J_per_m2": 0.36, "work_to_part_J_per_m2": 0.36, "work_to_part_before_sides_relax_J_per_m2": 0.37, "work_to_part_by_PET_MAD_J_per_m2": 0.19, "given_back_as_sides_relax_J_per_m2": {"film": 0.01, "ceramic": 0.0}, "contact_angle_degrees": 135, "metal_surface_energy_J_per_m2": 1.24, "ceramic_surface_energy_mean_of_both_faces_J_per_m2": 0.44, "first_layer_above_highest_ceramic_atom_angstrom": 2.94, "first_layer_to_nearest_ceramic_atom": {"Ag–F": {"least_angstrom": 2.83, "mean_angstrom": 3.26, "film_atoms": 15, "film_atoms_near_the_least": 5, "near_means_within_angstrom": 0.35}, "Ag–Na": {"least_angstrom": 3.13, "mean_angstrom": 3.28, "film_atoms": 15, "film_atoms_near_the_least": 14, "near_means_within_angstrom": 0.35}}, "in_the_top_angstrom_of_a_cell_of_the_bare_face": "1 F and 1 Na", "area_angstrom2": 104.5, "film_principal_strains": [0.0031, -0.0347], "angle_as_laid_between_film_shortest_in_plane_bond_and_face_shortest_repeat_degrees": 4.4, "k_mesh": [3, 3, 1], "electron_barrier_with_HSE06_edges_eV": 4.1, "ceramic_HSE06_gap_on_its_mesh_eV": 8.72, "barrier_range_over_the_middle_atoms_eV": 0.12, "barrier_definition": "The bulk's HSE06 conduction edge, lined up on the electrostatic potential at the slab's middle atoms, less the slab's r²SCAN+rVV10 Fermi level. The range is the span of those atoms' line-ups. That span is between single sites of a thin, relaxed slab, and isn't the mean's error. In 173 test designs the innermost atoms alone moved the mean by at most about 0.25 eV.", "structure_relaxed_by_PET_MAD": {"cell_angstrom": [[3.232, 9.696, 0.0], [-9.696, 3.232, 0.0], [0.0, 0.0, 28.175]], "elements": ["F", "F", "F", "F", "F", "F", "F", "F", "F", "F", "Na", "Na", "Na", "Na", "Na", "Na", "Na", "Na", "Na", "Na", "F", "F", "F", "F", "F", "F", "F", "F", "F", "F", "Na", "Na", "Na", "Na", "Na", "Na", "Na", "Na", "Na", "Na", "F", "F", "F", "F", "F", "F", "F", "F", "F", "F", "Na", "Na", "Na", "Na", "Na", "Na", "Na", "Na", "Na", "Na", "F", "F", "F", "F", "F", "F", "F", "F", "F", "F", "Na", "Na", "Na", "Na", "Na", "Na", "Na", "Na", "Na", "Na", "Ag", "Ag", "Ag", "Ag", "Ag", "Ag", "Ag", "Ag", "Ag", "Ag", "Ag", "Ag", "Ag", "Ag", "Ag", "Ag", "Ag", "Ag", "Ag", "Ag", "Ag", "Ag", "Ag", "Ag", "Ag", "Ag", "Ag", "Ag", "Ag", "Ag", "Ag", "Ag", "Ag", "Ag", "Ag", "Ag", "Ag", "Ag", "Ag", "Ag", "Ag", "Ag", "Ag", "Ag", "Ag", "Ag", "Ag", "Ag", "Ag", "Ag", "Ag", "Ag", "Ag", "Ag", "Ag", "Ag", "Ag", "Ag", "Ag", "Ag"], "positions_angstrom": [[-4.846, 4.845, 5.5], [-4.846, 8.077, 5.5], [-4.846, 11.308, 5.5], [-1.614, 4.845, 5.5], [-1.614, 8.077, 5.5], [-1.614, 11.308, 5.5], [-8.078, 4.845, 5.5], [-8.078, 8.077, 5.5], [1.618, 8.077, 5.5], [-1.614, 1.613, 5.5], [-6.463, 3.228, 5.533], [-6.463, 6.46, 5.533], [-6.463, 9.692, 5.533], [-3.231, 3.228, 5.533], [-3.231, 6.46, 5.533], [-3.231, 9.692, 5.533], [-6.463, 12.924, 5.533], [0.001, 3.228, 5.533], [0.001, 6.46, 5.533], [0.001, 9.692, 5.533], [-6.464, 3.232, 7.819], [-6.464, 6.464, 7.819], [-6.464, 9.696, 7.819], [-3.232, 3.232, 7.819], [-3.232, 6.464, 7.819], [-3.232, 9.696, 7.819], [0.0, 0.0, 7.819], [-0.0, 3.232, 7.819], [-0.0, 6.464, 7.819], [-0.0, 9.696, 7.819], [-4.848, 4.848, 7.819], [-4.848, 8.08, 7.819], [-4.848, 11.312, 7.819], [-1.616, 4.848, 7.819], [-1.616, 8.08, 7.819], [-4.848, 1.616, 7.819], [-8.08, 4.848, 7.819], [1.616, 4.848, 7.819], [1.616, 8.08, 7.819], [-1.616, 1.616, 7.819], [-4.852, 4.852, 10.132], [-4.854, 8.084, 10.138], [-4.854, 11.316, 10.144], [-1.611, 4.845, 10.142], [-1.615, 8.078, 10.134], [-4.849, 1.616, 10.126], [-8.084, 4.851, 10.144], [1.617, 4.85, 10.143], [1.621, 8.08, 10.143], [-1.61, 1.615, 10.145], [-6.464, 3.232, 10.11], [-6.464, 6.466, 10.113], [-6.464, 9.699, 10.119], [-3.236, 3.232, 10.112], [-3.234, 6.464, 10.114], [-3.233, 9.695, 10.111], [-0.001, 0.002, 10.124], [-0.001, 3.233, 10.122], [-0.004, 6.464, 10.116], [-0.004, 9.695, 10.11], [-6.463, 3.238, 12.443], [-6.465, 6.483, 12.468], [-6.462, 9.717, 12.503], [-3.24, 3.231, 12.44], [-3.237, 6.464, 12.444], [-3.233, 9.695, 12.442], [0.005, 0.007, 12.522], [0.008, 3.221, 12.51], [0.005, 6.451, 12.47], [-0.002, 9.69, 12.438], [-4.851, 4.848, 12.413], [-4.844, 8.08, 12.418], [-4.836, 11.314, 12.424], [-1.626, 4.848, 12.427], [-1.62, 8.082, 12.417], [-4.849, 1.616, 12.403], [-8.069, 4.851, 12.421], [1.619, 4.854, 12.416], [1.609, 8.082, 12.419], [-1.631, 1.616, 12.425], [1.219, 14.126, 15.569], [1.005, 11.329, 15.555], [4.022, 18.228, 15.519], [3.801, 15.434, 15.438], [-1.128, 15.654, 15.501], [-1.348, 12.846, 15.493], [-1.571, 10.035, 15.514], [1.439, 16.922, 15.549], [-3.511, 17.127, 15.435], [-3.723, 14.342, 15.497], [-3.933, 11.558, 15.518], [-0.91, 18.457, 15.51], [3.58, 12.626, 15.364], [-6.324, 13.041, 15.343], [-3.3, 19.922, 15.368], [2.186, 15.457, 17.935], [1.973, 12.653, 17.927], [1.755, 9.848, 17.912], [4.767, 16.738, 17.886], [-0.202, 16.965, 17.934], [-0.418, 14.164, 17.934], [-0.631, 11.364, 17.932], [2.393, 18.26, 17.936], [-2.577, 18.47, 17.884], [-2.789, 15.673, 17.911], [-3.003, 12.873, 17.926], [0.013, 19.767, 17.931], [-5.155, 17.167, 17.858], [-5.381, 14.369, 17.854], [-5.598, 11.571, 17.864], [3.129, 16.768, 20.322], [2.913, 13.967, 20.322], [2.698, 11.166, 20.322], [2.482, 8.365, 20.322], [0.759, 18.276, 20.322], [0.543, 15.475, 20.322], [0.328, 12.674, 20.322], [0.112, 9.873, 20.322], [-1.611, 19.784, 20.322], [-1.827, 16.983, 20.322], [-2.042, 14.182, 20.322], [-2.258, 11.381, 20.322], [-4.197, 18.491, 20.322], [-4.412, 15.69, 20.322], [-4.628, 12.889, 20.322], [1.262, 14.038, 22.675], [1.046, 11.237, 22.675], [4.063, 18.132, 22.675], [3.847, 15.331, 22.675], [-1.108, 15.547, 22.675], [-1.324, 12.746, 22.675], [-1.54, 9.945, 22.675], [1.477, 16.84, 22.675], [-3.479, 17.055, 22.675], [-3.694, 14.254, 22.675], [-3.91, 11.453, 22.675], [-0.893, 18.348, 22.675], [3.632, 12.53, 22.675], [-6.28, 12.961, 22.675], [-3.263, 19.856, 22.675]]}, "structure_relaxed_by_DFT": {"cell_angstrom": [[3.232, 9.696, 0.0], [-9.696, 3.232, 0.0], [0.0, 0.0, 28.175]], "elements": ["F", "F", "F", "F", "F", "F", "F", "F", "F", "F", "Na", "Na", "Na", "Na", "Na", "Na", "Na", "Na", "Na", "Na", "F", "F", "F", "F", "F", "F", "F", "F", "F", "F", "Na", "Na", "Na", "Na", "Na", "Na", "Na", "Na", "Na", "Na", "F", "F", "F", "F", "F", "F", "F", "F", "F", "F", "Na", "Na", "Na", "Na", "Na", "Na", "Na", "Na", "Na", "Na", "F", "F", "F", "F", "F", "F", "F", "F", "F", "F", "Na", "Na", "Na", "Na", "Na", "Na", "Na", "Na", "Na", "Na", "Ag", "Ag", "Ag", "Ag", "Ag", "Ag", "Ag", "Ag", "Ag", "Ag", "Ag", "Ag", "Ag", "Ag", "Ag", "Ag", "Ag", "Ag", "Ag", "Ag", "Ag", "Ag", "Ag", "Ag", "Ag", "Ag", "Ag", "Ag", "Ag", "Ag", "Ag", "Ag", "Ag", "Ag", "Ag", "Ag", "Ag", "Ag", "Ag", "Ag", "Ag", "Ag", "Ag", "Ag", "Ag", "Ag", "Ag", "Ag", "Ag", "Ag", "Ag", "Ag", "Ag", "Ag", "Ag", "Ag", "Ag", "Ag", "Ag", "Ag"], "positions_angstrom": [[-4.846, 4.845, 5.5], [-4.846, 8.077, 5.5], [-4.846, 11.308, 5.5], [-1.614, 4.845, 5.5], [-1.614, 8.077, 5.5], [-1.614, 11.308, 5.5], [-8.078, 4.845, 5.5], [-8.078, 8.077, 5.5], [1.618, 8.077, 5.5], [-1.614, 1.613, 5.5], [-6.463, 3.228, 5.533], [-6.463, 6.46, 5.533], [-6.463, 9.692, 5.533], [-3.231, 3.228, 5.533], [-3.231, 6.46, 5.533], [-3.231, 9.692, 5.533], [-6.463, 12.924, 5.533], [0.001, 3.228, 5.533], [0.001, 6.46, 5.533], [0.001, 9.692, 5.533], [-6.464, 3.232, 7.819], [-6.464, 6.464, 7.819], [-6.464, 9.696, 7.819], [-3.232, 3.232, 7.819], [-3.232, 6.464, 7.819], [-3.232, 9.696, 7.819], [0.0, 0.0, 7.819], [0.0, 3.232, 7.819], [0.0, 6.464, 7.819], [0.0, 9.696, 7.819], [-4.848, 4.848, 7.819], [-4.848, 8.08, 7.819], [-4.848, 11.312, 7.819], [-1.616, 4.848, 7.819], [-1.616, 8.08, 7.819], [-4.848, 1.616, 7.819], [-8.08, 4.848, 7.819], [1.616, 4.848, 7.819], [1.616, 8.08, 7.819], [-1.616, 1.616, 7.819], [-4.85, 4.849, 10.104], [-4.852, 8.082, 10.107], [-4.853, 11.313, 10.11], [-1.611, 4.845, 10.109], [-1.614, 8.077, 10.105], [-4.848, 1.615, 10.103], [-8.084, 4.848, 10.111], [1.617, 4.848, 10.111], [1.621, 8.081, 10.112], [-1.609, 1.615, 10.111], [-6.462, 3.231, 10.099], [-6.462, 6.463, 10.101], [-6.463, 9.696, 10.106], [-3.233, 3.232, 10.101], [-3.232, 6.463, 10.103], [-3.231, 9.695, 10.101], [0.001, 0.0, 10.109], [0.001, 3.233, 10.108], [0.0, 6.465, 10.103], [-0.001, 9.697, 10.1], [-6.466, 3.233, 12.383], [-6.467, 6.474, 12.396], [-6.465, 9.709, 12.424], [-3.234, 3.232, 12.383], [-3.236, 6.462, 12.388], [-3.235, 9.692, 12.385], [0.005, 0.004, 12.441], [0.009, 3.224, 12.43], [0.007, 6.454, 12.401], [0.002, 9.692, 12.383], [-4.85, 4.844, 12.38], [-4.847, 8.074, 12.381], [-4.841, 11.308, 12.38], [-1.618, 4.854, 12.381], [-1.616, 8.085, 12.381], [-4.849, 1.617, 12.38], [-8.07, 4.847, 12.379], [1.62, 4.848, 12.38], [1.611, 8.08, 12.381], [-1.622, 1.619, 12.381], [1.2, 14.138, 15.453], [0.985, 11.342, 15.446], [4.0, 18.244, 15.412], [3.781, 15.447, 15.352], [-1.148, 15.673, 15.403], [-1.368, 12.861, 15.4], [-1.59, 10.049, 15.415], [1.419, 16.938, 15.439], [-3.528, 17.15, 15.358], [-3.736, 14.363, 15.398], [-3.947, 11.575, 15.416], [-0.93, 18.477, 15.415], [3.566, 12.64, 15.29], [-6.34, 13.058, 15.27], [-3.318, 19.946, 15.303], [2.177, 15.459, 17.793], [1.965, 12.656, 17.785], [1.749, 9.852, 17.773], [4.759, 16.744, 17.755], [-0.206, 16.971, 17.796], [-0.423, 14.169, 17.794], [-0.635, 11.367, 17.794], [2.387, 18.261, 17.795], [-2.581, 18.474, 17.759], [-2.793, 15.676, 17.778], [-3.007, 12.878, 17.79], [0.01, 19.773, 17.796], [-5.162, 17.173, 17.737], [-5.385, 14.374, 17.729], [-5.601, 11.576, 17.738], [3.136, 16.753, 20.157], [2.92, 13.952, 20.157], [2.705, 11.151, 20.157], [2.489, 8.35, 20.157], [0.766, 18.261, 20.157], [0.55, 15.46, 20.157], [0.334, 12.659, 20.157], [0.119, 9.858, 20.157], [-1.605, 19.77, 20.157], [-1.82, 16.968, 20.157], [-2.036, 14.168, 20.157], [-2.251, 11.366, 20.157], [-4.19, 18.477, 20.157], [-4.406, 15.676, 20.157], [-4.621, 12.875, 20.157], [1.268, 14.024, 22.51], [1.053, 11.223, 22.51], [4.069, 18.118, 22.51], [3.854, 15.317, 22.51], [-1.102, 15.532, 22.51], [-1.317, 12.731, 22.51], [-1.533, 9.93, 22.51], [1.484, 16.825, 22.51], [-3.472, 17.04, 22.51], [-3.687, 14.239, 22.51], [-3.903, 11.438, 22.51], [-0.886, 18.333, 22.51], [3.638, 12.516, 22.51], [-6.273, 12.946, 22.51], [-3.256, 19.841, 22.51]]}, "run_times": ["search of a film's placings with PET-MAD (140 atoms): 61 s on 16 vCPUs (AMD EPYC).", "r²SCAN+rVV10 relaxation of a slab, 5 runs (60 to 140 atoms): 30 to 308 s each on 16 vCPUs (AMD EPYC).", "r²SCAN+rVV10 relaxation of a joined cell (140 atoms): 997 s on 16 vCPUs (Intel Xeon).", "r²SCAN+rVV10 relaxation of a bare slab, 2 runs (80 atoms): 83 to 155 s each on 16 vCPUs (AMD EPYC, Intel Xeon).", "r²SCAN+rVV10 relaxation of a bare film in the DFT code, 2 runs (60 atoms): 114 to 365 s each on 16 vCPUs (AMD EPYC, Intel Xeon).", "r²SCAN+rVV10 single point of a crystal (2 atoms): 7 s on 16 vCPUs (Intel Xeon).", "HSE06 single point of a crystal (2 atoms): 13 s on 16 vCPUs (Intel Xeon).", "r²SCAN+rVV10 single point of a joined cell (140 atoms): 103 s on 16 vCPUs (AMD EPYC)."]}